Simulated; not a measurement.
{"formula": "TaNb2O6", "space_group": "P4_2/mnm", "property": "orbital make-up of the electronic states", "method": {"name": "r²SCAN, with Löwdin's projections of the states", "program": "our DFT code", "known_error": "In our tests on 61 crystals, our DFT code and VASP agreed within 0.05 eV on a centre and 1 point on a share nine times in ten, but another choice of orbitals often changes a share by 10 to 60% of itself, and typically moves a centre by 0.1 eV, or by 0.3 for an early metal's d and 0.7 for a metal's p."}, "notes": ["Our DFT code projects the states on free atoms' orbitals, made orthogonal by Löwdin's method, and our own script averages over energy, so counts and shares are approximate.", "A shell's centre is the mean energy of the middle 80% of its filled states, over all its element's atoms, and its marks are the means around their 10% and 90% points. Its count includes its share of the bonds, so a formally empty shell has one too.", "What a shell has below the lowest energy that is counted, as in the 2s bands of N, O and F, is left out, so its count can be short.", "Energies are from the Fermi level, and states are counted down to −12 eV. A shell may have gaps between its marks, so its centre is a mean and needn't be a level. Weight in a distant band can pull a mark far out, and the centre too.", "Densities of states are of both spins, and are converged to about 5%, except beside narrow peaks and in dips. Those at the Fermi level are averaged over about 0.1 eV, so beside a steep edge they take in its tail.", "The rest of the states lies in shells that aren't named, such as most elements' outer s, or in no orbital, as between the atoms. Most metals' empty p shells aren't projected on, so their neighbours' counts and shares take in part of that weight.", "These states are calculated without spin–orbit coupling, which would split Ta 5d."], "values": {"filled_shells": {"Ta 5d": {"electrons_per_atom": 2.4, "centre_eV": -7.0, "lower_mark_eV": -8.5, "upper_mark_eV": -2.6}, "Nb 4d": {"electrons_per_atom": 3.0, "centre_eV": -4.51, "lower_mark_eV": -8.2, "upper_mark_eV": -0.4}, "O 2p": {"electrons_per_atom": 4.9, "centre_eV": -5.91, "lower_mark_eV": -8.1, "upper_mark_eV": -4.2}}, "states_at_the_fermi_level_per_eV_per_atom": 0.24, "mean_states_per_eV_per_atom_in_ranges_from_the_fermi_level": {"−1.5 to 0 eV": 0.22, "−0.3 to 0 eV": 0.31, "0 to 0.3 eV": 0.3, "0 to 1.5 eV": 0.45}, "shares_at_the_fermi_level_percent": {"Nb 4d": 67, "O 2p": 15, "Ta 5d": 15, "the rest": 3}, "states_at_the_fermi_level_per_eV_per_atom_of_its_element": {"Ta 5d": 0.32, "Nb 4d": 0.73, "O 2p": 0.054}}, "structure": {"cell": {"a": 4.923, "c": 8.823}, "sites": [["Ta", "2a", 0, 0, 0], ["Nb", "4e", 0, 0, 0.3492], ["O", "4f", 0.2798, 0.2798, 0], ["O", "8j", 0.2983, 0.2983, 0.3363]], "relaxed_in": "r²SCAN", "starting_structure": "a calculated one from the Alexandria database"}, "ground_state": {"method": "r²SCAN", "program": "our DFT code", "energy_above_hull_meV_per_atom": 37, "magnetic_order": "none"}, "notes_on_the_results": {"notes": ["Within 1.5 eV of the Fermi level the density of states, per eV and atom and averaged over about 0.1 eV, is highest (0.78) at the upper end of that range. Unaveraged, it is under 0.002, as in a gap or a very light band, from about −3.33 to −1.43 eV."]}, "run_times": {"this_property": ["Our DFT code, r²SCAN single point with density of states (18 atoms, 196 k-points, 1,568-point k-mesh for the density of states): 17 s on 16 vCPUs (AMD EPYC)."]}}